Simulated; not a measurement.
{"formula": "LaAgSb2", "space_group": "P4/nmm", "property": "relaxed structure and ground state", "method": {"name": "rVV10", "program": "VASP 6.6.1", "in_general": "The crystal is relaxed with density functional theory in VASP, a plane-wave PAW code, using rVV10, a nonlocal van der Waals functional, with spin. DFT starts from a learned potential's guess (PET-MAD or PET-OMat) where that lies near the starting structure, and from the starting structure too where the guess goes far. A few collinear magnetic orders are tried wherever a moment survives, and the relaxation keeps the starting symmetry unless such an order lowers it. All this is at 0 K, for perfectly ordered crystals, without zero-point energy, spin–orbit coupling or a Hubbard U. VASP gives the energies, forces and stresses, and our own optimiser moves the atoms and the cell, with the stress corrected for the finite cutoff."}, "values": {"volume_Å3_per_atom": 27.6, "density_g_per_cm3": 7.37, "formation_energy_eV_per_atom": -0.693, "band_gap_eV": 0.0, "magnetic_order": "none"}, "structure": {"origin_choice": 2, "cell": {"a": 4.49, "c": 10.954}, "sites": [["La", "2c", 0.25, 0.25, 0.2589], ["Ag", "2a", 0.75, 0.25, 0], ["Sb", "2b", 0.75, 0.25, 0.5], ["Sb", "2c", 0.25, 0.25, 0.8277]], "relaxed_in": "rVV10", "starting_structure": "a calculated one from the Materials Project", "before_relaxation": {"space_group": "P4/nmm", "origin_choice": 2, "cell": {"a": 4.403, "c": 11.067}, "sites": [["La", "2c", 0.25, 0.25, 0.263], ["Ag", "2a", 0.75, 0.25, 0], ["Sb", "2b", 0.75, 0.25, 0.5], ["Sb", "2c", 0.25, 0.25, 0.8333]]}}, "notes_on_the_results": {"notes": ["Relaxed LaAgSb₂: space group P4/nmm, 8 atoms in the primitive cell, 27.60 Å³ per atom, 7.37 g/cm³", "Neighbours: La has 8 Sb (4 at 3.31 and 4 at 3.47 Å) and 4 Ag at 3.62 Å [distorted cuboctahedron]. Ag has 4 Sb at 2.93 Å, 4 Ag at 3.17 Å and 4 La at 3.62 Å. Sb1 has 4 Sb at 3.17 Å and 4 La at 3.47 Å. Sb2 has 4 Ag at 2.93 Å and 4 La at 3.31 Å.", "Formation energy: −0.693 eV per atom, from double hcp La (space group P6_3/mmc), fcc Ag (space group Fm-3m) and rhombohedral Sb (space group R-3m).", "Magnetism: no moments. No lower state came from starting with parallel spins.", "Band gap (rVV10): none, so it is a metal. The density of states at the Fermi level, averaged over about 0.1 eV, is 0.33 per eV per atom."]}, "run_times": {"this_calculation": ["VASP, rVV10 single point, 4 runs (8 atoms): from 66 s (100 k-points, light settings) to 1.9 min (200 k-points) on 16 vCPUs (AMD EPYC), summing to 6.5 min.", "The learned potential PET-OMat, finite-difference Hessian to precondition DFT's relaxation, 2 runs (8 atoms): 9 to 10 s each on 4 vCPUs (Intel Xeon).", "VASP, rVV10 relaxation, 2 runs (8 atoms, 4 steps): 5.6 min (100 k-points) and 6.0 min (200 k-points) on 16 vCPUs (AMD EPYC).", "VASP, rVV10 single point with band energies (8 atoms, 196 k-points, bands at 304 k-points): 18 min on 16 vCPUs (AMD EPYC).", "Together these used 9.6 vCPU-hours."]}}